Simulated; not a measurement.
{"material": "amorphous Ca₄₀Zr₄₀Cu₂₀", "nominal_atomic_percent": {"Ca": 40.0, "Cu": 20.0, "Zr": 40.0}, "how_its_cells_were_made": "The learned potential PET-MAD-S 1.6 cooled 6 melts of about 100 atoms (starting temperature 1900 to 2200 K) at 21 to 24 K/ps, with its pressure corrected to DFT's, to 45% of their starting temperature, and then to 300 K in a few ps. VASP, in r²SCAN at one k-point, without spin, then relaxed each glass's atoms and volume at 0 K. So fast a quench leaves more disorder than a real glass has, and the composition may really crystallise or unmix.", "caution": "Some of these results are doubtful; see the notes after them.", "cells": 6, "density": {"method": "The volume that VASP's r²SCAN gave after the learned potential's quench.", "known_error": "Against 31 measured amorphous metals it was 3% high on average, and its root-mean-square error in a change was 9%.", "g_per_cm3": 3.88}, "resistivity": {"method": "Calculated by the Kubo–Greenwood formula, in r²SCAN without spin, by our plane-wave PAW DFT code, at 500 eV on a shifted 3×3×3 mesh. The formula's delta function is broadened to a half-width of 0.1 eV at 1/e of its height. The cells' conductivities are averaged over the axes and then over the cells. The structure is VASP's relaxed one, with no thermal motion, so the temperature enters only by the Fermi function. Spin–orbit coupling, localisation beyond the cell, and a real sample's impurities, voids and surfaces are left out.", "known_error": "It narrowly missed our bar on 93 measured amorphous metals with under 40% of Mn, Fe and Co. It was about 10% low on average, and the root-mean-square error of the logarithm was 26% (32% among films), against 53% for one constant. By a split made afterwards, the 71 that are based on transition metals give 21% against 28%, with 83% of clearly different pairs in the right order, where our bar is 85%. All ten that measure over 300 µΩ cm came out at 0.4 to 0.7 of that. Only one of the 93 held nitrogen, and none was a boride or phosphide of an early transition metal.", "numerical_tests": "In tests on other cells, a 4×4×4 mesh moved seven resistivities by −2 to +7%. In PBEsol, 200 atoms moved three glasses' by about 1%, and raised a better conductor's by 19%. Our own sum on VASP's matrix elements agreed within 3% in three cells, in r²SCAN and PBEsol.", "at_300_k_microohm_cm": 175.0, "its_standard_error_over_the_cells": 4.0, "by_cell_microohm_cm": {"1": 171.0, "2": 176.0, "3": 167.0, "4": 186.0, "5": 187.0, "6": 163.0}, "at_other_broadenings_microohm_cm": {"0.05 eV": 179.0, "0.2 eV": 172.0, "0.4 eV": 175.0}, "notes_on_the_results": {"cautions": ["Among the checked alloys that were calculated at 100 to 200 µΩ cm, one constant did as well as this method (22%), so a small difference from another such alloy may not be real."]}}, "thermal_conductivity": {"method": "The electrons' part is from the same Kubo–Greenwood sums, in r²SCAN without spin, by our plane-wave PAW DFT code. The vibrations' part is by the harmonic theory of Allen and Feldman, in r²SCAN without spin, by our plane-wave PAW DFT code. That relaxed the atoms of cells 1 and 2 again, and found the force constants by perturbation theory, at 500 eV and Γ with the levels smeared by 0.2 eV. They were interpolated to 4×4×4 wavevectors, and the theory's delta function was given a standard deviation of 0.42 meV. The structure is frozen at every temperature. Anharmonicity and the long free paths of sound waves are left out.", "known_error": "It failed our check on 17 totals from laboratories, with a root-mean-square error of the logarithm of 44%, against 42% for a guess from one resistivity for all. Without one paper's three Fe–Sn films, whose values are indirect, those are 27 and 39%. By a split made afterwards, the seven non-magnetic ones, all bulk glasses of Zr or Pd, give 9 and 15%, but are too few to judge by. The electrons' part has the resistivity's error. In five non-magnetic glasses the vibrations' part was 0.4 to 0.8 of what the measured total leaves after the Wiedemann–Franz law. Only room temperature was compared.", "total_at_300_k_w_per_m_k": 4.66, "electrons_part_at_300_k_w_per_m_k": 4.25, "their_lorenz_number_v2_per_k2": 2.47e-08, "vibrations_part_at_300_k_w_per_m_k": 0.41, "total_by_temperature_w_per_m_k": {"100 K": 1.74, "150 K": 2.49, "200 K": 3.22, "250 K": 3.94, "300 K": 4.66, "400 K": 6.1, "500 K": 7.54, "600 K": 8.97}}, "thermopower": {"method": "The same Kubo–Greenwood sums, in r²SCAN without spin, by our plane-wave PAW DFT code.", "known_error": "It isn't converged in the mesh or the broadening, and halving or doubling that flipped its sign in about a third of 270 alloys. In three papers' nine glasses, eight of them based on Ca or Ga, its sign was right, and its root-mean-square error was 4 µV/K, against 6 for guessing zero. It didn't follow their changes with composition.", "at_300_k_microvolt_per_k": 1.4, "its_standard_error_over_the_cells": 0.8, "at_other_broadenings_microvolt_per_k": {"0.05 eV": 2.1, "0.2 eV": 1.0}}, "density_of_states": {"method": "Our sums over the same levels, in r²SCAN without spin, by our plane-wave PAW DFT code, each broadened by exp(−x²/s²) with s = 0.15 eV, and counting both spins.", "known_error": "It wasn't checked against measurements. A measured Sommerfeld coefficient is larger than the bare one, by the electrons' coupling to vibrations and spins.", "at_the_fermi_level_per_ev_and_atom": 0.99, "bare_sommerfeld_coefficient_mj_per_k2_and_mole_of_atoms": 2.3, "by_depth_below_the_fermi_level_per_ev_and_atom": {"0.5 eV": 1.01, "1 eV": 0.87, "1.5 eV": 0.73, "2 eV": 0.69, "2.5 eV": 0.57, "3 eV": 1.44, "3.5 eV": 2.35, "4 eV": 0.54, "4.5 eV": 0.18, "5 eV": 0.12, "5.5 eV": 0.12, "6 eV": 0.05, "6.5 eV": 0.0, "7 eV": 0.0, "7.5 eV": 0.0, "8 eV": 0.0}}, "thermodynamics": {"method": "Our harmonic sums over the modes of cells 1 and 2, in r²SCAN without spin, by our plane-wave PAW DFT code, at constant volume and with no part for electrons or spins.", "known_error": "They weren't checked against measurements. They leave out anharmonicity, expansion, the glass transition and the configurational entropy.", "heat_capacity_j_per_g_k": {"100 K": 0.29, "150 K": 0.335, "200 K": 0.355, "250 K": 0.364, "300 K": 0.37, "400 K": 0.375, "500 K": 0.378, "600 K": 0.379}, "vibrational_entropy_at_300_k_j_per_k_and_mole_of_atoms": 40.9, "zero_point_energy_mev_per_atom": 23.2}, "notes_on_the_results": {"caution": ["Some or all of this alloy's cells have partly unmixed, into domains about as wide as a cell. So the values can depend on the cell's size, and needn't be a uniform glass's."]}, "run_times": ["r²SCAN ground state and Kubo–Greenwood sums in our DFT code, 6 runs (100 atoms): 601 to 1,206 s each on 16 vCPUs (AMD EPYC, Intel Xeon).", "r²SCAN relaxation, perturbation theory and Allen–Feldman sums in our DFT code, 2 runs (100 atoms): 5,060 to 10,589 s each on 16 vCPUs (AMD EPYC, Intel Xeon)."]}